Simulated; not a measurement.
{"formula": "Y4AsS3", "space_group": "I4/mmm", "property": "Bader charges", "method": {"name": "r²SCAN, with Bader's analysis of the density", "program": "our DFT code", "known_error": "In our tests on over 100 crystals, our DFT code's and VASP's mean charges of an element differed by 0.01 e in the median, and by about 0.3 e at most, in perchlorates, where our DFT code's match a calculation with all the electrons."}, "notes": ["A Bader charge is not an oxidation state: in a salt it's usually smaller, and in an alloy it also counts how the atoms share the space.", "Our own script averages the atoms' charges, and gives any maximum of the density on a bond between two like atoms of a non-metal or metalloid to those atoms.", "Electrons between the atoms, as in an electride, count as an atom's unless the density has a maximum there."], "structure": {"cell": {"a": 5.608, "c": 11.207}, "sites": [["Y", "4c", 0, 0.5, 0], ["Y", "4e", 0, 0, 0.2508], ["As", "2a", 0, 0, 0], ["S", "2b", 0, 0, 0.5], ["S", "4d", 0, 0.5, 0.25]], "relaxed_in": "r²SCAN", "starting_structure": "a calculated one, made by putting other elements into a structure from the Materials Project or the Crystallography Open Database and relaxing it with the learned potential PET-OMat"}, "values": {"mean_charges_e": {"Y": 1.76, "As": -2.02, "S": -1.67}, "mean_basin_volumes_Å3": {"Y": 15.4, "As": 31.8, "S": 27.6}}, "ground_state": {"method": "r²SCAN", "program": "our DFT code", "energy_above_hull_meV_per_atom": 0, "magnetic_order": "none"}, "run_times": {"this_property": ["Our DFT code, r²SCAN single point with Bader charges (8 atoms, 600 k-points): 19 s on 4 vCPUs (AMD EPYC)."]}}